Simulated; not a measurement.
{"formula": "NaErS2", "space_group": "R-3m", "property": "doping limits", "method": {"name": "r²SCAN supercells of the charged native defects, at one k-point, corrected for their size, and set against HSE06's band edges", "program": "VASP 6.6.1, with our DFT code for the band edges and the permittivity, and pydefect 0.10.1 for the correction", "known_error": "Where two crystals' limits differed by 0.75 eV or more, the one with the lower value had reached the higher measured carrier density in 26 of 26 p-type pairs, mostly against three oxides, and 36 of 47 n-type ones, and in wide gaps the limits can be too hopeful by 0.7 eV or more."}, "notes": ["The limits are from vacancies of Na, Er and S; interstitial Na, Er and S; the antisites S on Na, S on Er, Na on S, Er on S, Er on Na and Na on Er. Net charges are in brackets, with any spin. With its electrons paired, each is taken at its usual charges, or, if it has none, at growing charges of both signs, up to one that is too great for it, and beyond 4 only as far as its ions' full charges lead. Unpaired electrons are tried where one of those states has a level for them. A listed state needn't be the defect's stable one anywhere in the gap, and at a high charge may include carriers that the host traps beside it. The supercell has 48 atoms, and its images lie 10.5 Å apart. There, at one mean-value k-point, away from Γ, VASP relaxed 67 defect structures with PBEsol, and then, with r²SCAN, each defect's best at each charge that it held. A relaxation stops, often at its first step in the second functional, once it is predicted to gain under 4 meV more in the first or 8 meV in the second, and that gain is counted. One that runs out of steps may have up to 50 meV left. The size correction (after Kumagai and Oba) uses a static permittivity of 8.4 to 14.3 by axis.", "A limit is the Fermi level at which the first of these native defects costs nothing, and says nothing of whether a dopant dissolves or is shallow.", "The remaining notes are on the crystal's structure and ground state.", "Er is calculated as trivalent, with its 4f electrons held in the core, so their moment and levels are left out. Its PAW file is pslibrary's, regenerated with an added f projector that was set by agreement with VASP.", "The gap in r²SCAN is usually too narrow, but the 4f levels that are left out, above all Pr's and Tb's, can really lie inside a wide gap, and make the real one narrower still."], "caution": "The crystal's structure or ground state is in some doubt; see the notes after the results.", "values": {"host_band_gap_eV": 3.25, "p_type_limit_above_valence_band_eV": 0.5, "n_type_limit_below_conduction_band_eV": -0.49, "growth_for_these_limits": "the best for each doping"}, "structure": {"cell": {"a": 3.931, "c": 19.821}, "sites": [["Na", "3a", 0, 0, 0], ["Er", "3b", 0, 0, 0.5], ["S", "6c", 0, 0, 0.2421]], "relaxed_in": "r²SCAN", "starting_structure": "a measured one from the Crystallography Open Database"}, "ground_state": {"method": "r²SCAN", "program": "our DFT code", "energy_above_hull_meV_per_atom": 0, "magnetic_order_without_4f_moments": "none"}, "notes_on_the_results": {"notes": ["Aligned by the mean electrostatic potential, HSE06's valence-band top lies 0.37 eV below r²SCAN's, and its conduction-band bottom 0.16 eV above r²SCAN's, whose gap is 2.72 eV with the supercell's settings. The 4f electrons of Er are held in the core, so any band edge, level or trapping that they would bring is left out. The chemical potentials are bounded by the crystal's competing phases, calculated in our DFT code with r²SCAN at 0 K. Any lower form of its own formula is ignored.", "p-type limit: 0.50 eV, counted from the valence-band top into the gap. With the Fermi level there, Er on Na (2+) costs nothing. This is in the growth that favours p-type doping most, with chemical potentials, counted from the elements at 0 K, of −1.90 eV for Na, −6.48 eV for Er and −0.11 eV for S, in equilibrium with solid NaS₂ from the Materials Project and solid Na₂S₂ from the Materials Project.", "In that growth, with the Fermi level at the valence-band top, the formation energies, in the order in which the donors would pin it, are −0.99 eV for Er on Na (2+), 0.46 eV for the S vacancy (2+), 0.38 eV for interstitial Na (+), 1.28 eV for S on Na (3+), 1.46 eV for Na on S (3+), 1.45 eV for S on Na (2+, spin 1/2), 2.29 eV for interstitial Er (3+), 5.20 eV for Er on S (5+), 1.34 eV for S on Er (+), 2.68 eV for Na on S (2+, spin 1/2), 5.43 eV for Er on S (4+, spin 1/2), 1.83 eV for S on Na (+), 6.73 eV for Er on S (3+), 4.54 eV for interstitial Er (2+, spin 1/2), 2.38 eV for the S vacancy (+, spin 1/2), 9.11 eV for Er on S (2+, spin 1/2), 4.86 eV for Na on S (+) and 11.95 eV for Er on S (+, spin 1). Er on Na (2+) has 6 S at 2.75 Å, where Na had 6 S at 2.90 Å.", "n-type limit: −0.49 eV, counted from the conduction-band bottom into the gap, and so inside the band. Only with the Fermi level there would Na on Er (2−) cost nothing. This is in the growth that favours n-type doping most, with chemical potentials, counted from the elements at 0 K, of 0.00 eV for Na, −0.35 eV for Er and −4.13 eV for S, in equilibrium with elemental Na and solid NaEr₅S₆ from Alexandria. The limit depends on how stable solid NaEr₅S₆ really is, for which only a predicted structure was used.", "In that growth, with the Fermi level at the conduction-band bottom, the formation energies, in the order in which the acceptors would pin it, are 0.97 eV for Na on Er (2−), 3.19 eV for the Er vacancy (3−), 1.14 eV for the Na vacancy (−), 9.99 eV for S on Er (5−), 6.06 eV for S on Na (3−), 9.12 eV for S on Er (4−, spin 1/2), 8.25 eV for S on Er (3−), 5.54 eV for interstitial S (2−), 5.68 eV for the Er vacancy (2−, spin 1/2), 6.58 eV for S on Na (2−, spin 1/2), 3.88 eV for Na on Er (−, spin 1/2), 9.60 eV for S on Er (2−, spin 1/2), 5.03 eV for Er on S (−, spin 1), 6.24 eV for interstitial S (−, spin 1/2), 6.56 eV for S on Na (−) and 11.04 eV for S on Er (−). Where a defect costs more at a greater charge, by these energies it never takes that charge with the Fermi level in the gap. Na on Er (2−) has 6 S at 2.85 to 2.87 Å, where Er had 6 S at 2.72 Å.", "HSE06 often falls short in a gap this wide. DD-RSH-CAM, a hybrid whose exact exchange follows the crystal's screening in r²SCAN, puts the band edges 3.9 eV apart, by our DFT code and without spin–orbit coupling. With its edges in place of HSE06's, the same defects would give a p-type limit of 0.91 eV and an n-type limit of −0.22 eV. In our tests on four oxides and nitrides, published n-type limits lay within about 0.2 eV of DD-RSH-CAM's, and three p-type ones between the two hybrids'.", "S on Er (3+) and S on Er (2+) are left out, since each doesn't hold that charge here, and takes electrons from the valence band or from distant atoms. The S vacancy (2−), the S vacancy (−), Na on S (−), Er on S (3−) and Er on S (2−) are left out, since each doesn't hold that charge here, and gives electrons to the conduction band or to distant atoms. Whether a defect holds a charge was tested only in PBEsol or r²SCAN, so a state that is left out might be held with the Fermi level between r²SCAN's band edge and HSE06's. The n-type limit lies beyond r²SCAN's own band edge, so such a state could pin the Fermi level sooner. A hole or an electron in a wide orbital that is made of a band's own states is taken to move with that band's edge from r²SCAN to HSE06. The formation energies above include that change, which is 0.16 eV for Er on S (+, spin 1), 0.37 eV for the Er vacancy (2−, spin 1/2), 0.37 eV for Na on Er (−, spin 1/2) and 0.32 eV for Er on S (−, spin 1).", "The remaining notes are on the crystal's structure and ground state.", "Learned potentials relaxed some other structures of this formula and put them higher, and DFT didn't calculate them, so one may still be lower."]}, "run_times": {"this_property": ["Our DFT code, r²SCAN single point (4 atoms, 108 k-points): 6 s on 4 vCPUs (Intel Xeon).", "Our DFT code, HSE06 single point with band energies (4 atoms, 108 k-points, bands at 1 k-point): 15 s on 16 vCPUs (Intel Xeon).", "Our DFT code, r²SCAN single point with band energies (4 atoms, 256 k-points, bands at 4 k-points): 7 s on 4 vCPUs (Intel Xeon).", "Our DFT code, r²SCAN DFPT Γ-point phonons, permittivity and Born charges with their ground state (4 atoms, 108 k-points, 256-point k-mesh for the field's response in a reduced basis, 400-point k-mesh for the sum of the electric susceptibility): 86 s on 4 vCPUs (AMD EPYC).", "pydefect, finite-size charge corrections, 103 runs: 2 to 3 s each on 4 vCPUs, summing to 4.1 min.", "Our DFT code, r²SCAN DFPT permittivity and Born charges with their ground state (4 atoms, 108 k-points, 256-point k-mesh for the field's response in a reduced basis, 400-point k-mesh for the sum of the electric susceptibility): 55 s on 4 vCPUs (AMD EPYC).", "Our DFT code, RPA@r²SCAN dielectric matrix at one q-point with its ground state (4 atoms, 4 k-points, 794 empty bands, 150 eV screening cutoff): 9 s on 4 vCPUs (Intel Xeon).", "Our DFT code, DD-RSH-CAM single point (4 atoms, 108 k-points): 23 s on 16 vCPUs (Intel Xeon).", "Our DFT code, DD-RSH-CAM's screened stand-in single point with band energies (4 atoms, 108 k-points, bands at 1 k-point): 23 s on 16 vCPUs (Intel Xeon).", "Its runs, timed or not, include those on the perfect crystal, and any on an element, but not those behind its hull of competing phases."]}}